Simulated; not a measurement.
{"formula": "HfTi3O8", "space_group": "P-1", "property": "point defect", "of": {"defect": "interstitial H"}, "method": {"name": "DD-RSH-CAM supercell at one k-point, with the atoms held where r²SCAN left them after a search in PBEsol, and corrected for its size", "program": "Our DFT code for the hybrid's energies, with VASP 6.6.1 for the search and the defect's orbitals, our DFT code for the band gap and the permittivities, and pydefect 0.10.1 for the correction", "known_error": "This sort of defect wasn't checked systematically, but donors' levels deeper than 0.1 eV were 0.4 eV from measured ones on average, and anion vacancies' 0.2 eV. Those checks against measurement, and any on this hybrid's levels in the notes, took its energies from VASP, and weren't repeated with our DFT code's, which are used here."}, "notes": ["Charges from +1 to −1 were calculated, in a supercell of 96 atoms whose images lie 10.3 Å apart. There, at one mean-value k-point, away from Γ, VASP relaxed eleven defect structures with PBEsol, and then, with r²SCAN, the best at each charge that the defect held. A relaxation stops, often at its first step in the second functional, once it is predicted to gain under 4 meV more in the first or 8 meV in the second, and that gain is counted. One that runs out of steps may have up to 50 meV left. The size correction (after Kumagai and Oba) uses a static permittivity of 20 to 37 by axis.", "Only its likeliest places were calculated, so a lower one may have been missed. Only the nearest neighbours are listed, so longer bonds may be left out.", "The remaining notes are on the crystal's structure and ground state.", "The gap in r²SCAN is typically 20 to 30% too narrow, by our tests."], "caution": "Some of these results are doubtful; see the notes after them.", "values": {"host_band_gap_eV": 4.87, "stable_charges": [1, 0], "transition_levels": [{"charges": "+1/0", "above_valence_band_eV": 3.67, "below_conduction_band_eV": 1.2}]}, "structure": {"cell": {"a": 4.891, "b": 5.16, "c": 9.853, "alpha": 91.16, "beta": 90.99, "gamma": 99.23}, "sites": [["Hf", "2i", 0.2148, 0.2923, 0.228], ["Ti", "2i", 0.2172, 0.2761, 0.7245], ["Ti", "2i", 0.2349, 0.7904, 0.5234], ["Ti", "2i", 0.2372, 0.7901, 0.0265], ["O", "2i", 0.0377, 0.0412, 0.3764], ["O", "2i", 0.0461, 0.0427, 0.8702], ["O", "2i", 0.0598, 0.5562, 0.3781], ["O", "2i", 0.0687, 0.5327, 0.881], ["O", "2i", 0.4231, 0.6312, 0.6524], ["O", "2i", 0.4411, 0.1368, 0.5934], ["O", "2i", 0.4409, 0.6567, 0.1605], ["O", "2i", 0.4441, 0.1448, 0.0863]], "relaxed_in": "r²SCAN", "starting_structure": "an ordered model of a disordered alloy, made by putting other elements into a structure from the Materials Project or the Crystallography Open Database and relaxing it with the learned potential PET-OMat"}, "ground_state": {"method": "r²SCAN", "program": "our DFT code", "energy_above_hull_meV_per_atom": 50, "magnetic_order": "none"}, "notes_on_the_results": {"notes": ["VASP then ran DD-RSH-CAM on three of the defect's structures and on the perfect cell, with the atoms held. Those are the states that were stable in r²SCAN or might become so, and the hybrid hasn't tested any other charge. The valence-band top is the perfect cell's highest level, moved by r²SCAN's step from its k-point to the true top, and the gap of 4.9 eV is DD-RSH-CAM's by our DFT code. These values leave out spin–orbit coupling, which hardly changes the ground state's gap. DD-RSH-CAM's share of exact exchange falls from 100% at short range to 16% at long range, which is the inverse of the crystal's electronic permittivity, and is half way between at 0.3 Å. Where a band edge is made of d levels whose shell isn't full, DD-RSH-CAM's gap can be far too wide: by 1 to 3 eV in the monoxides from MnO to NiO (Liu et al., 2020, J. Phys.: Condens. Matter 32, 015502). In our tests it is 0.7 eV too wide in TiO₂, whose shell is empty, and in LiCoO₂, whose cobalt has no moment, it is 6.5 eV where HSE06 gives 4.2. Our DFT code then ran each of VASP's DD-RSH-CAM supercells again, with its own PAW files, starting from VASP's spins, and sought no other spin. The hybrid's energies and forces, the potentials for its size corrections and the perfect cell's levels are all our DFT code's. VASP's runs give only the shapes and heights of the defect's orbitals, which decide whether a state counts, and the atoms' shares of the spin.", "As the Fermi level rises through the gap, the defect's charge goes from +1 to 0. (+1/0) lies 3.67 eV above the valence-band top and 1.20 eV below the conduction-band bottom. No negative state was found to be stable in the gap (though the crossing (0/−1) lies only 0.34 eV inside the conduction band).", "Counting from the valence-band top, the study from r²SCAN's energies, in HSE06's gap of 4.1 eV, has (+1/0) at 3.55 eV; (0/−1) unsettled at 3.88 eV. That puts (+1/0) 0.51 eV below HSE06's conduction-band bottom. That study's energy at a charge of 0 isn't plain r²SCAN's, whose self-interaction tends to spread a carrier. The trapped electron's energy is taken from its orbital, as calculated in the same structure without that carrier.", "At a charge of +1, it has 1 O at 0.98 Å. At a charge of 0, with one unpaired electron and 92% of the atoms' spin on one Ti, it has 1 O at 0.97 Å.", "At a charge of 0, DD-RSH-CAM leaves a force of 1.0 eV/Å, net of any in the perfect cell, on an atom, so that state might gain up to some tenths of an eV by relaxing. With self-interaction taken out, the study in r²SCAN traps an electron 0.51 eV from the conduction-band bottom, at a charge of 0. Methods can differ by half an eV or more on such a carrier, even on one structure."]}, "run_times": {"this_property": ["Our DFT code, r²SCAN DFPT permittivity and Born charges with their ground state (24 atoms, 64 k-points, 64-point k-mesh for the density and further k-points of its own for the field's response): 26 s on 16 vCPUs (AMD EPYC).", "Our DFT code, RPA@r²SCAN dielectric matrix at one q-point with its ground state (24 atoms, 4 k-points, 1,023 empty bands, 150 eV screening cutoff): 27 s on 16 vCPUs (AMD EPYC).", "Our DFT code, DD-RSH-CAM single point (24 atoms, 50 k-points): 3.0 min on 16 vCPUs (AMD EPYC).", "Our DFT code, DD-RSH-CAM's screened stand-in single point with band energies (24 atoms, 50 k-points, bands at 5 k-points): 4.3 min on 16 vCPUs (AMD EPYC).", "Our DFT code, r²SCAN single point (24 atoms, 40 k-points): 13 s on 4 vCPUs (AMD EPYC).", "Our DFT code, HSE06 single point with band energies (24 atoms, 50 k-points, bands at 5 k-points): 3.5 min on 16 vCPUs (AMD EPYC).", "Our DFT code, r²SCAN single point with band energies (24 atoms, 96 k-points, bands at 4 k-points): 9 s on 16 vCPUs (AMD EPYC).", "Our DFT code, r²SCAN DFPT Γ-point phonons, permittivity and Born charges with their ground state (24 atoms, 64 k-points, 64-point k-mesh for the density and further k-points of its own for the field's response): 1.7 min on 16 vCPUs (AMD EPYC).", "pydefect, finite-size charge corrections, 24 runs: 2 to 3 s each on 4 vCPUs, summing to 52 s.", "Our DFT code, DD-RSH-CAM single point of a supercell, 4 runs (1 k-point): from 9.8 min (97 atoms) to 39 min (97 atoms, spin-polarised) on 4 vCPUs (Intel Xeon), summing to 82 min.", "Its runs, timed or not, include those on the perfect crystal, and the semilocal search for the defect's structures."]}}